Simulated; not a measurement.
{"reaction": "WF6 + H2O → WF5(OH) + HF", "what": "Exchange of F in tungsten hexafluoride with H2O, in the gas", "ligands": {"OH": "hydroxo"}, "about": "Each species is calculated as one uncharged molecule in vacuum, in its lowest form found, whatever its form in a real solid, liquid or vapour. Molecules are chosen to fill series, and some have never been made.", "series": ["Exchange of F in MF6 with H2O, in the gas", "Exchange of X in WX6 with H2O, in the gas", "Exchange of F in WF6 with a co-reactant, in the gas"], "method": {"program": "The DFT code, in Gaussian basis sets, with all electrons and scalar relativity (X2C).", "structures": "Shapes, conformers and spins were searched with the learned potential OrbMol-v2. The lowest few of each spin were then relaxed in PBE0-D3(BJ), which also gave the harmonic vibrations. That used x2c-TZVPPall on C and H, and the energies' basis on other atoms.", "energies": "Single points on those structures, each with a search for lower electronic states, in x2c-TZVPPall (quadruple zeta from K on) with added diffuse functions, and with no counterpoise correction. Open shells are unrestricted, and so is a singlet where that lowers it. Each species has the spin that is lowest in ωB97M-V, which is the main method. ωB97M(2) is a double hybrid.", "CCSD(T)": "On restricted Hartree–Fock orbitals, in x2c-TZVPPall, plus MP2's change on going to x2c-QZVPPall with added diffuse functions. Hf to Hg instead have cc-pwCVTZ-PP and cc-pwCVQZ-PP, with core potentials. The valence is correlated, with any shells just under it, and the rest is frozen. It isn't extrapolated to a complete basis.", "thermal_terms": "An ideal gas at 1 bar, of rigid rotors with PBE0-D3(BJ)'s unscaled harmonic vibrations. The entropy of modes under about 100 cm⁻¹ is damped by Grimme's formula. Only one conformer counts, so entropies and free energies of floppy molecules are rough. All the methods share these terms, and the spin–orbit shift.", "charges_and_bond_orders": "Intrinsic charges and spin populations come from the DFT code's own form of intrinsic atomic orbitals, and bond orders are Wiberg–Mayer indices in similar orbitals.", "spin_orbit_coupling": "Its shift is that of self-consistent two-component PBE0, in a triple-zeta basis with spin–orbit core potentials on heavy atoms. A light degenerate radical has its first-order lowering instead, and a free F, Cl or Br atom has its hydride's shift plus that lowering (an atom's from the DFT code's built-in PBE atom)."}, "check_against_measurements": "This reaction counts as unchecked, as the check had too few cases like it. On 30 measured exchange enthalpies (nearly all the mean, per ligand, of replacing all of a centre's halides, methyls or hydrides with HF or water), ωB97M-V is off by a mean of 5 kJ/mol (11%), and passes the marks that were set beforehand.", "check_of_the_search": "Of 139 random reactions that were searched again, with 2.5 times the effort and other random starts, 0 of 263 species and 2 of 32 saddles came out over 4 kJ/mol lower. The largest fall in a barrier was 41 kJ/mol (13%). The reaction enthalpies moved by a mean of 0.1 kJ/mol (0.04%). That leaves out 1 whose repeat hadn't ended.", "products_less_reactants": {"enthalpy_at_298_K_kJ_per_mol": {"ωB97M-V": 18.3, "PBE0-D3(BJ)": 15.3, "r²SCAN-D4": 21.3, "ωB97M(2)": 17.9, "CCSD(T)": 15.2}, "agreement": "The 5 values agree on its sign. They span 6 kJ/mol, or 34% of ωB97M-V's.", "its_parts_kJ_per_mol": {"ωB97M-V electronic energy": 21.8, "spin–orbit shift": -0.1, "PBE0-D3(BJ) zero-point energy": -4.1, "heating to 298 K": 0.7}, "PBE0-D3(BJ)_entropy_at_298_K_J_per_mol_K": 22, "ωB97M-V_Gibbs_energy_at_1_bar_kJ_per_mol": {"298 K": 12, "500 K": 7, "700 K": 2}, "D3(BJ)_dispersion's_part_of_PBE0's_value_kJ_per_mol": -1.7}, "barrier": {"path": "One step, in the reactant's spin, in which one molecule of the co-reactant binds to the centre, and passes a hydrogen to the leaving ligand's donor atom. No other mechanism was searched, and one may be faster. Any complex of the two reactants isn't calculated here. Where a Lewis acid meets a base such as NH3 or H2O, the barrier from their complex can be higher by 100 kJ/mol or more.", "search": "It's the lowest found in 16 tries with the learned potential OrbMol-v2, refined in PBE0-D3(BJ). It was followed downhill to both sides in PBE0-D3(BJ) too.", "check_against_measurements": "This kind of step is unchecked, as the check had no such case. A check on 9 measured activation energies (of β-hydride elimination from alkyls of B, Al and Ga, and of the decay of SiH4, Si2H6 and GeH4) missed its marks, as only 5 gave a saddle in PBE0. With ωB97M-V added for such saddles, 9 of the same cases give one, and ωB97M-V is off by a mean of 10 kJ/mol (6.3%), and most on Si2H6, whose saddle lies under its products. Its changes between like molecules are 83% off, and too few are clear for a verdict.", "from_the_separate_reactants_to_the_saddle_without_tunnelling": {"enthalpy_at_298_K_kJ_per_mol": {"ωB97M-V": 68.8, "PBE0-D3(BJ)": 68.0, "r²SCAN-D4": 59.4, "ωB97M(2)": 72.2, "CCSD(T)": 78.5}, "agreement": "The 5 values agree on its sign. They span 19 kJ/mol, or 28% of ωB97M-V's.", "its_parts_kJ_per_mol": {"ωB97M-V electronic energy": 72.3, "spin–orbit shift": -0.4, "PBE0-D3(BJ) zero-point energy": 4.3, "heating to 298 K": -7.4}, "PBE0-D3(BJ)_entropy_at_298_K_J_per_mol_K": -142, "ωB97M-V_Gibbs_energy_at_1_bar_kJ_per_mol": {"298 K": 111, "500 K": 141, "700 K": 170}, "D3(BJ)_dispersion's_part_of_PBE0's_value_kJ_per_mol": -5.6}, "saddle_in_PBE0-D3(BJ)": {"imaginary_wavenumber_cm⁻¹": 374, "breaking": [{"bond": "O–H", "length_Å": 1.309, "order": 0.32}, {"bond": "W–F", "length_Å": 2.22, "order": 0.29}], "forming": [{"bond": "F–H", "length_Å": 1.056, "order": 0.45}, {"bond": "W–O", "length_Å": 2.028, "order": 0.63}], "moving_hydrogen's_intrinsic_charge_e": 0.45, "centre's_intrinsic_charge_e": 2.45, "atoms_Å": "W 0.000 0.000 0.000; F -0.629 -1.739 0.181; F 0.472 -0.576 -1.683; F 1.505 1.038 -0.176; F -0.742 1.108 1.248; F 1.023 -0.688 1.361; F -0.579 1.754 -1.231; O -1.907 0.102 -0.682; H -1.472 1.192 -1.261; H -2.208 -0.689 -1.137"}}, "rates": {"method": "Transition-state theory for this one path, with no tunnelling or recrossing, for a free precursor molecule in 100 Pa of the co-reactant. It's capped where the step or its reverse would outrun the collisions of hard spheres 5 Å across. Where the two bind by over about 90 kJ/mol, most of the precursor can be held as their complex, and reacts more slowly than this. It's the forward rate alone, in the high-pressure limit, so a small molecule at a reactor's pressure can be far slower, and a surface far faster. The rates aren't checked against measurements, and an error of 10 kJ/mol changes one 8-fold at 300 °C. The methods share their entropies, whose error can be tenfold too, and isn't in the spread.", "200 °C": {"log10_of_the_rate_per_s": {"ωB97M-V": -5.1, "PBE0-D3(BJ)": -5.0, "r²SCAN-D4": -4.1, "ωB97M(2)": -5.5, "CCSD(T)": -6.2}, "spread_across_methods_in_powers_of_ten": 2.1, "in_ωB97M-V": {"set_by": "the saddle", "ΔH_kJ_per_mol": 68, "log10_of_the_prefactor_of_exp(−ΔH/RT)_per_s": 2.4}}, "300 °C": {"log10_of_the_rate_per_s": {"ωB97M-V": -3.7, "PBE0-D3(BJ)": -3.6, "r²SCAN-D4": -2.9, "ωB97M(2)": -4.0, "CCSD(T)": -4.6}, "spread_across_methods_in_powers_of_ten": 1.7, "in_ωB97M-V": {"set_by": "the saddle", "ΔH_kJ_per_mol": 68, "log10_of_the_prefactor_of_exp(−ΔH/RT)_per_s": 2.5}}, "400 °C": {"log10_of_the_rate_per_s": {"ωB97M-V": -2.7, "PBE0-D3(BJ)": -2.7, "r²SCAN-D4": -2.0, "ωB97M(2)": -3.0, "CCSD(T)": -3.5}, "spread_across_methods_in_powers_of_ten": 1.5, "in_ωB97M-V": {"set_by": "the saddle", "ΔH_kJ_per_mol": 69, "log10_of_the_prefactor_of_exp(−ΔH/RT)_per_s": 2.6}}}, "species": [{"species": "WF6", "name": "tungsten hexafluoride", "formula": "F6W", "spin": "singlet", "starts_relaxed": {"by the learned potential": 16, "by DFT, until clearly higher": 3}, "in_PBE0-D3(BJ)": {"bonds_to_the_centre": [{"ligand": "F", "count": 6, "distances_Å": {"W–F": 1.831}, "bond_order": 0.82, "relaxed_force_constant_N_per_m": 517, "ligand's_intrinsic_charge_e": -0.41}], "angles_degrees": {"F–W–F": [90, 180]}, "centre's_charge_e": {"intrinsic": 2.49, "Bader": 3.57}, "dipole_moment_D": 0.0, "highest_filled_level_eV": -12.77, "orbital_gap_eV": 8.29, "zero_point_energy_kJ_per_mol": 38.1, "entropy_at_298_K_J_per_mol_K": 353, "strongest_harmonic_infrared_bands_[cm⁻¹,km/mol]": [[246, 103], [716, 837]], "atoms_Å": "W 0.000 0.000 0.000; F -1.248 -1.282 -0.390; F 1.213 -0.853 -1.074; F 1.245 1.285 0.390; F -1.214 0.851 1.075; F 0.573 -0.989 1.431; F -0.570 0.990 -1.431"}}, {"species": "H2O", "name": "water", "formula": "H2O", "smiles": "O", "spin": "singlet"}, {"species": "WF5(OH)", "name": "pentafluoro(hydroxo)tungsten", "formula": "HF5OW", "spin": "singlet", "starts_relaxed": {"by the learned potential": 24, "by DFT, until clearly higher": 4}, "in_PBE0-D3(BJ)": {"bonds_to_the_centre": [{"ligand": "F", "count": 5, "distances_Å": {"W–F": 1.842}, "bond_order": 0.79, "relaxed_force_constant_N_per_m": 476, "ligand's_intrinsic_charge_e": -0.43}, {"ligand": "OH", "count": 1, "distances_Å": {"W–O": 1.835}, "bond_order": 1.06, "relaxed_force_constant_N_per_m": 411, "ligand's_intrinsic_charge_e": -0.24}], "angles_degrees": {"F–W–F": [86, 87, 89, 91, 94, 174, 180], "F–W–O": [88, 93, 174]}, "centre's_charge_e": {"intrinsic": 2.41, "Bader": 3.52}, "dipole_moment_D": 3.15, "highest_filled_level_eV": -11.39, "orbital_gap_eV": 7.47, "zero_point_energy_kJ_per_mol": 65.9, "entropy_at_298_K_J_per_mol_K": 391, "strongest_harmonic_infrared_bands_[cm⁻¹,km/mol]": [[458, 128], [666, 113], [700, 588], [736, 148], [3932, 364]], "atoms_Å": "W 0.000 0.000 0.000; F -0.664 -0.225 -1.703; F 1.259 -1.327 -0.273; F 1.238 1.152 -0.732; F -1.248 1.320 0.264; F 0.725 0.414 1.642; O -1.094 -1.294 0.704; H -1.094 -2.234 0.886"}}, {"species": "HF", "name": "hydrogen fluoride", "formula": "HF", "smiles": "F", "spin": "singlet"}], "run_times": ["search over shapes, conformers and spins, with the learned potential OrbMol-v2, 4 runs (2 to 8 atoms): 10 to 37 s each on 4 vCPUs (AMD EPYC).", "PBE0-D3(BJ) relaxations and vibrations, in the DFT code, 4 runs (2 to 8 atoms): 4 to 739 s each on 4 vCPUs (AMD EPYC).", "single points in four functionals, with PBE0's charges and bond orders, in the DFT code, 4 runs (2 to 8 atoms): 9 to 101 s each on 4 vCPUs (AMD EPYC).", "PBE0 single points without and with spin–orbit coupling, in the DFT code, 5 runs (2 to 10 atoms): 3 to 10 s each on 4 vCPUs (AMD EPYC).", "CCSD(T) in a triple-zeta basis, and MP2 in a quadruple-zeta one, in the DFT code, 3 runs (7 to 10 atoms): 54 to 168 s each on 16 vCPUs (AMD EPYC).", "CCSD(T) in a triple-zeta basis, and MP2 in a quadruple-zeta one, in the DFT code, 2 runs (2 to 3 atoms): 3 s each on 4 vCPUs (AMD EPYC).", "search for the saddle point, with the learned potential OrbMol-v2 (10 atoms): 91 s on 4 vCPUs (Intel Xeon).", "PBE0-D3(BJ) saddle search and vibrations, in the DFT code (10 atoms): 377 s on 8 vCPUs (AMD EPYC).", "single points in four functionals, with PBE0's charges and bond orders, in the DFT code (10 atoms): 53 s on 8 vCPUs (AMD EPYC)."]}